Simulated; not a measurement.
{"material": "amorphous SiO₂/largely crystalline HfO₂ with an oxide layer of 75% B and 25% Ag", "family": "dipole layers between amorphous silica and largely crystalline hafnia", "design": {"dopant": "Ag", "codopant": "B", "share": 75}, "added_cations_1e14_per_cm2": {"Ag": 1.81, "B": 5.44}, "method": "Learned potentials made this structure. NEP89 quenched the two films, and PET-MAD relaxed them, and then, with every mass set to 25 u, melted the middle of the stack at 5000 K, held it at 3200 K for 4.5 ps, cooled it to 1400 K in 9 ps and then to 100 K, and relaxed it. r²SCAN at 500 eV (PAW, Γ point, dipole correction) then relaxed it for up to 12 steps, towards 0.12 eV/Å. Atoms tagged 0 stayed where the potentials put them, and those tagged 2 moved as one body. The undoped stacks' and crystalline oxides' values were calculated beforehand in the DFT code, with the same PAW files. A threshold shift is the vacuum step of a blank, which is the same stack with a layer of HfO₂, less this stack's.", "check_against_measurements": "This method missed its check: for six elements, differences between mean shifts were 0.32 V off, where 0.25 was allowed and predicting no change gives 0.44. That supports a large change's direction, and not its size. The other quantities are unchecked. No measured shift was compared for Ag. No measured shift was compared for B.", "limits": "There is no silicon channel, gate metal or fixed charge, and the layer was put at the interface by hand. The potentials have no explicit long-range electrostatics. PET-MAD's energies favour large dipoles more than r²SCAN's do, so it probably exaggerates differences between layers. The slab's free faces can set its gap. The melt's height is fixed by an assumed volume for each oxide, which the added thickness mostly repeats.", "note": "This is one small glass. Its step scatters from glass to glass by 0.6 to 1.2 V, depending on the layer, so only the mean of many is a prediction. A state's shares are as the DFT code divides it among the atoms, and another division would give other shares.", "zero_of_the_shifts": "The blank only adds HfO₂ to HfO₂, which should shift nothing, yet its vacuum step lies 0.26 ± 0.05 V from that of the stack with no layer, for an unknown cause. So the zero of these shifts is unsure by about that much, and those from the blank were mostly more negative than the measured ones.", "threshold_shift_of_all_cells_V": {"mean": -0.613, "standard_error": 0.095, "cells": 127, "mean_from_the_stack_with_no_layer": -0.352}, "r2SCAN": {"vacuum_step_hafnia_less_silica_eV": -0.588, "slab_gap_eV": 3.44, "highest_filled_state_shares": {"O": 0.43, "Si": 0.01, "Hf": 0.02, "Ag": 0.54, "B": 0.0}, "lowest_empty_state_shares": {"O": 0.52, "Si": 0.06, "Hf": 0.1, "Ag": 0.29, "B": 0.03}, "threshold_shift_V": -0.931, "largest_force_left_eV_per_angstrom": 0.089, "dopants": {"Ag": {"effective_coordination_number": 4.33, "oxygen_bond_angstrom": 2.398, "share_of_its_oxygens_on_Si": 0.6, "share_of_its_oxygens_on_Hf": 0.7}, "B": {"effective_coordination_number": 3.14, "oxygen_bond_angstrom": 1.388, "share_of_its_oxygens_on_Si": 0.58, "share_of_its_oxygens_on_Hf": 0.47}}, "Si_O_Si_bridges": 40, "oxygens_on_one_Si": 16, "O_O_bonds": 0}, "structure_from_the_learned_potentials": {"cell_angstrom": [10.5, 10.5, 29.0], "elements": "O Si O Si O O O Si O O Si Si O O Si Si O Si O Si O O O O O O Si O O Si Si O Si O O O O O O O O O Si O Si Si Si Si O O O O O O O O Si Si O O O O Si Si O O Si O O O O Si O O Hf O Hf O O O O O O O Hf Hf O Hf O O O O O O O O O O O Hf O Hf O O O Hf Hf O Hf O Hf O O O O Hf O O O O O Hf Hf Hf O Hf O Hf O O O O O Hf Hf O Hf Hf Hf O Hf O Hf O Ag O O O B B O O B O Ag O O B O B O B", "tags": "100110101110011100010110001110011100100000011001011110001000101100111110121121111111111222122111222222212111222122212121222111112221211222211122111111111111111111", "positions_angstrom": [[7.158, 10.345, 15.602], [8.084, 5.656, 6.808], [2.458, 1.23, 8.004], [2.027, 0.618, 12.376], [5.982, 7.479, 10.299], [4.621, 7.228, 5.713], [2.368, 3.114, 10.068], [8.967, 0.831, 7.392], [2.868, 6.698, 15.498], [7.129, 9.557, 11.009], [2.836, 3.421, 11.575], [7.81, 8.662, 7.009], [7.625, 8.585, 8.642], [8.568, 7.276, 10.799], [1.424, 6.151, 12.25], [6.434, 8.949, 9.689], [8.011, 5.58, 8.436], [2.859, 3.557, 5.975], [8.404, 7.239, 6.481], [1.067, 10.481, 15.358], [5.014, 1.647, 7.451], [0.965, 8.765, 15.462], [2.378, 4.838, 12.183], [6.356, 9.006, 6.377], [0.539, 3.223, 8.172], [4.599, 8.04, 8.176], [5.936, 3.477, 10.957], [8.964, 4.788, 10.709], [1.272, 0.233, 13.755], [5.016, 5.669, 6.127], [3.93, 6.607, 8.602], [8.195, 8.56, 13.198], [1.22, 7.382, 9.414], [7.921, 4.824, 15.408], [9.648, 1.973, 6.443], [4.716, 5.544, 7.705], [1.233, 0.472, 10.936], [10.43, 6.488, 9.16], [6.643, 5.344, 6.043], [5.637, 10.237, 8.966], [2.336, 6.854, 8.36], [2.965, 3.714, 7.586], [6.07, 1.26, 8.598], [9.146, 3.278, 12.84], [8.404, 8.707, 11.6], [10.417, 3.417, 6.654], [4.815, 8.59, 6.647], [2.18, 7.906, 14.714], [9.85, 0.458, 8.687], [9.665, 9.603, 11.106], [10.326, 0.939, 15.73], [2.35, 2.21, 12.515], [1.639, 7.012, 10.914], [3.967, 4.629, 5.38], [7.546, 1.38, 7.95], [0.984, 8.976, 9.252], [7.258, 1.44, 15.486], [3.644, 0.997, 6.862], [3.87, 9.921, 6.432], [9.304, 4.615, 6.423], [4.464, 3.395, 11.664], [1.226, 3.705, 5.671], [8.943, 6.086, 9.725], [9.097, 4.828, 12.332], [8.76, 9.914, 6.604], [3.258, 1.998, 5.615], [0.145, 10.184, 9.954], [3.328, 9.032, 14.454], [5.976, 2.425, 9.74], [10.465, 5.607, 12.635], [1.715, 7.29, 13.329], [2.073, 2.758, 8.539], [6.705, 3.287, 18.146], [3.249, 9.071, 21.798], [6.961, 7.613, 18.626], [9.713, 4.73, 18.67], [1.497, 7.956, 22.084], [6.427, 6.571, 14.726], [2.379, 10.283, 19.301], [10.309, 1.733, 18.047], [0.017, 7.489, 17.737], [8.376, 2.086, 16.541], [5.833, 2.146, 15.802], [10.329, 3.386, 16.515], [0.971, 3.551, 18.279], [3.376, 6.559, 19.444], [7.797, 0.042, 19.278], [10.248, 0.044, 23.186], [8.496, 4.141, 23.613], [4.995, 4.14, 23.62], [4.377, 5.308, 18.149], [8.499, 1.335, 23.562], [1.499, 9.395, 23.61], [7.248, 5.869, 17.934], [4.748, 4.528, 15.766], [2.144, 0.07, 16.582], [10.246, 9.071, 21.797], [8.496, 9.393, 23.612], [4.996, 6.584, 23.563], [3.248, 5.291, 23.189], [10.244, 1.294, 21.602], [3.249, 0.04, 23.189], [1.494, 6.585, 23.555], [8.507, 2.41, 19.988], [1.493, 1.336, 23.559], [9.619, 0.725, 19.597], [3.235, 1.527, 19.44], [4.957, 1.169, 18.222], [6.747, 0.042, 23.189], [3.25, 3.821, 21.798], [8.495, 2.705, 22.087], [8.328, 8.451, 17.312], [6.743, 3.822, 21.799], [3.249, 1.294, 21.607], [4.998, 9.392, 23.616], [10.4, 6.452, 19.498], [6.742, 6.545, 21.607], [5.802, 8.028, 16.725], [6.744, 9.073, 21.797], [1.461, 2.495, 19.962], [10.247, 6.543, 21.602], [8.496, 7.956, 22.086], [6.746, 5.29, 23.191], [1.723, 9.053, 17.968], [1.669, 5.283, 19.126], [6.82, 8.634, 14.666], [3.206, 7.703, 17.808], [4.58, 6.41, 16.427], [1.5, 4.143, 23.612], [3.248, 6.544, 21.605], [5.0, 1.335, 23.565], [5.402, 9.316, 13.495], [8.498, 6.582, 23.556], [4.855, 3.27, 17.295], [8.288, 4.247, 17.261], [10.248, 3.819, 21.797], [4.997, 7.954, 22.088], [1.499, 2.705, 22.085], [10.248, 5.291, 23.186], [1.548, 7.736, 19.92], [6.649, 1.68, 19.46], [7.874, 5.551, 13.137], [4.996, 2.704, 22.089], [6.746, 1.296, 21.605], [4.945, 3.369, 13.926], [8.625, 7.564, 19.87], [10.2, 9.65, 18.327], [4.897, 2.634, 20.073], [7.95, 2.64, 12.98], [4.071, 9.55, 13.417], [6.918, 2.942, 12.111], [4.151, 6.094, 10.117], [9.888, 1.973, 16.614], [6.207, 5.073, 10.681], [4.74, 9.943, 16.955], [3.456, 10.283, 12.411], [7.722, 1.753, 13.962], [5.492, 6.211, 10.413], [5.132, 7.62, 19.816], [7.405, 5.626, 14.44], [2.886, 2.863, 17.822], [9.568, 8.528, 17.769]]}, "structure_after_r2SCAN": {"cell_angstrom": [10.5, 10.5, 29.0], "elements": "O Si O Si O O O Si O O Si Si O O Si Si O Si O Si O O O O O O Si O O Si Si O Si O O O O O O O O O Si O Si Si Si Si O O O O O O O O Si Si O O O O Si Si O O Si O O O O Si O O Hf O Hf O O O O O O O Hf Hf O Hf O O O O O O O O O O O Hf O Hf O O O Hf Hf O Hf O Hf O O O O Hf O O O O O Hf Hf Hf O Hf O Hf O O O O O Hf Hf O Hf Hf Hf O Hf O Hf O Ag O O O B B O O B O Ag O O B O B O B", "tags": "100110101110011100010110001110011100100000011001011110001000101100111110121121111111111222122111222222212111222122212121222111112221211222211122111111111111111111", "positions_angstrom": [[7.258, 10.379, 15.572], [8.084, 5.656, 6.808], [2.458, 1.23, 8.004], [2.218, 0.584, 12.211], [5.974, 7.54, 10.336], [4.621, 7.228, 5.713], [2.342, 3.159, 10.058], [8.967, 0.831, 7.392], [2.885, 6.598, 15.203], [7.211, 9.588, 11.004], [2.873, 3.476, 11.538], [7.81, 8.662, 7.009], [7.625, 8.585, 8.642], [8.602, 7.302, 10.764], [1.38, 6.132, 12.208], [6.468, 8.98, 9.714], [8.011, 5.58, 8.436], [2.859, 3.557, 5.975], [8.404, 7.239, 6.481], [1.156, 10.536, 15.119], [5.014, 1.647, 7.451], [1.088, 8.818, 15.329], [2.358, 4.833, 12.22], [6.356, 9.006, 6.377], [0.539, 3.223, 8.172], [4.599, 8.04, 8.176], [5.952, 3.541, 10.883], [8.976, 4.76, 10.628], [1.412, 0.138, 13.522], [5.016, 5.669, 6.127], [3.93, 6.607, 8.602], [8.343, 8.535, 13.181], [1.218, 7.382, 9.399], [7.876, 4.783, 15.178], [9.648, 1.973, 6.443], [4.716, 5.544, 7.705], [1.36, 0.497, 10.812], [10.43, 6.488, 9.16], [6.643, 5.344, 6.043], [5.637, 10.237, 8.966], [2.336, 6.854, 8.36], [2.965, 3.714, 7.586], [6.07, 1.26, 8.598], [9.146, 3.247, 12.761], [8.483, 8.724, 11.592], [10.417, 3.417, 6.654], [4.815, 8.59, 6.647], [2.216, 7.882, 14.528], [9.85, 0.458, 8.687], [9.74, 9.644, 11.112], [10.407, 1.011, 15.349], [2.535, 2.177, 12.449], [1.677, 6.949, 10.863], [3.967, 4.629, 5.38], [7.546, 1.38, 7.95], [0.984, 8.976, 9.252], [7.317, 1.434, 15.268], [3.644, 0.997, 6.862], [3.87, 9.921, 6.432], [9.304, 4.615, 6.423], [4.484, 3.531, 11.568], [1.226, 3.705, 5.671], [8.946, 6.094, 9.708], [9.078, 4.789, 12.245], [8.76, 9.914, 6.604], [3.258, 1.998, 5.615], [0.184, 10.207, 9.931], [3.424, 8.906, 14.204], [5.963, 2.454, 9.695], [10.437, 5.556, 12.564], [1.515, 7.355, 13.22], [2.073, 2.758, 8.539], [6.752, 3.244, 17.818], [3.313, 9.078, 21.341], [6.977, 7.616, 18.29], [9.781, 4.699, 18.372], [1.561, 7.964, 21.627], [6.384, 6.556, 14.544], [1.974, 10.42, 18.996], [10.424, 1.743, 17.655], [0.065, 7.423, 17.285], [8.46, 2.131, 16.239], [5.876, 2.109, 15.57], [10.405, 3.43, 16.147], [1.071, 3.592, 17.868], [3.417, 6.604, 18.996], [7.873, -0.05, 18.831], [10.311, 0.05, 22.73], [8.56, 4.148, 23.156], [5.059, 4.148, 23.163], [4.455, 5.344, 17.763], [8.563, 1.342, 23.104], [1.563, 9.402, 23.153], [7.288, 5.851, 17.671], [4.8, 4.476, 15.413], [2.244, 0.177, 16.315], [10.31, 9.078, 21.34], [8.56, 9.4, 23.155], [5.06, 6.591, 23.106], [3.312, 5.298, 22.732], [10.308, 1.301, 21.145], [3.313, 0.047, 22.732], [1.558, 6.592, 23.098], [8.581, 2.313, 19.524], [1.557, 1.344, 23.102], [9.724, 0.653, 19.131], [3.246, 1.462, 19.004], [4.975, 0.966, 17.943], [6.811, 0.048, 22.732], [3.313, 3.828, 21.341], [8.559, 2.712, 21.63], [8.403, 8.226, 16.587], [6.807, 3.829, 21.342], [3.313, 1.301, 21.15], [5.061, 9.399, 23.159], [10.44, 6.456, 19.069], [6.806, 6.552, 21.15], [5.852, 8.034, 16.524], [6.808, 9.08, 21.34], [1.566, 2.593, 19.542], [10.31, 6.55, 21.145], [8.56, 7.963, 21.629], [6.809, 5.297, 22.734], [1.682, 9.051, 17.636], [1.746, 5.351, 18.645], [7.078, 8.61, 14.767], [3.244, 7.803, 17.42], [4.683, 6.378, 15.994], [1.564, 4.15, 23.155], [3.312, 6.551, 21.148], [5.064, 1.342, 23.108], [5.583, 9.395, 13.559], [8.562, 6.589, 23.099], [4.892, 3.34, 17.013], [8.329, 4.222, 17.01], [10.312, 3.826, 21.34], [5.061, 7.961, 21.631], [1.562, 2.712, 21.628], [10.312, 5.298, 22.729], [1.576, 7.776, 19.476], [6.695, 1.571, 19.042], [7.827, 5.551, 12.949], [5.06, 2.711, 21.632], [6.809, 1.303, 21.148], [4.635, 2.702, 13.819], [8.72, 7.633, 19.406], [10.124, 9.615, 17.68], [4.925, 2.652, 19.603], [7.954, 2.591, 12.834], [4.272, 9.534, 13.306], [6.925, 2.983, 12.015], [4.172, 6.126, 10.117], [9.977, 2.027, 16.259], [6.255, 5.124, 10.582], [4.612, 10.006, 16.322], [3.671, 10.292, 12.276], [7.728, 1.6, 13.712], [5.516, 6.26, 10.395], [5.185, 7.648, 19.407], [7.353, 5.603, 14.241], [2.956, 2.831, 17.402], [9.607, 8.435, 17.145]]}, "run_times": ["melt and quench of 2 cells with the learned potential PET-MAD, 64 runs (162 atoms): 2,825 to 5,617 s each on 4 vCPUs (AMD EPYC, Intel Xeon).", "r²SCAN relaxation, 127 runs (162 atoms): 125 to 1,172 s each on 16 vCPUs (AMD EPYC, Intel Xeon).", "HSE06 single point, 4 runs (162 atoms): 470 to 717 s each on 16 vCPUs (AMD EPYC, Intel Xeon)."]}